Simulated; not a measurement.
{"film": "amorphous In–Ga–Zn oxide (In:Ga:Zn = 1:2:1)", "defect": "one added H", "method": "Plane-wave PAW DFT in VASP 6.6.1, with the potentials In_d, Ga_d_GW, Zn, O and H, at 450 eV, in a periodic amorphous cell of about 72 metal atoms, made self-consistent at the one k-point (¼, ¼, ¼). Each run begins with a rough one in PBEsol, which in a charged cell gives a BRMIX warning, as it starts from neutral atoms. Every run is a single point at a structure that r²SCAN relaxed in our DFT code, in a cell that a learned potential had quenched. A defect's structure is a minimum from a search about one site. It needn't be the lowest there, nor its charge the stable one. The cell has one defect for about 100 O, and a uniform background cancels any charge. Its O are matched to the perfect film's by the least movement, which also names any vacant site, and a distance from the defect is from the nearest of that site and its H. r²SCAN and LAK are meta-GGAs, and HSE06 is a screened hybrid. A shift is a core electron's binding energy, as XPS sees it, less its element's mean in the perfect cell. An initial-state shift has no hole, and is that of the depth of r²SCAN's 1s level, for the metals too. A shift with the hole comes from the cost in total energy of taking an electron from one atom's O 1s, In 3d, Ga 2p or Zn 2p shell and out of the cell, while the valence electrons relax, without spin, and the atoms and the other core electrons are held. That cost less the 1s level's depth is set against its mean over eight O, or two atoms of that metal, drawn at random from the perfect cell, and the difference is added to the initial-state shift. A defect's cell is aligned with the perfect one on the levels of the half of the atoms that lie furthest from the defect. The atoms described are any hydroxyl's O, the nearest metal to any H on metal and, where electrons are trapped, the nearby metal or pair of metals whose spheres gain most s electrons in r²SCAN. Beside an H, those must also match the metals that hold the electrons in our DFT code. If that leaves no O or no metal, the most changed one is added, which is that within 4 Å whose 1s level the defect moves most, up or down. In, Ga and Zn count as bonded to O within 2.65, 2.35 and 2.5 Å, and to H within 2.45, 2.2 and 2.25, and H to O within 1.3.", "film's_making": "The film is modelled by 8 cubic, periodic and stoichiometric cells of 171 atoms, with no surface and no hydrogen of their own. A learned potential cooled each from a melt, at 10 K/ps from 1,900 to 700 K, at no pressure. r²SCAN relaxed the cells to zero pressure, though a cube keeps a shear stress of about 1 GPa, and aged them: it put a vacancy (neutral, and +2) or a proton at each O, or a hydride beside each metal atom, relaxed, undid that and relaxed again, and kept any form that was over 0.04 eV lower with no O–O or metal–metal bond. A wider search can still find lower ones. A sputtered or ALD film isn't made so, and its structure may differ.", "known_errors": "An initial-state shift can have the wrong sign beside a defect: in our first 450 or so defects, r²SCAN's hole added 0.4 to 1.0 eV at a hydroxyl, and took 0.3 to 1.0 eV from a metal with trapped electrons, 0.2 ± 0.1 from a hydride's metal and 0.1 ± 0.2 from an O beside a vacancy. Beside a charged defect that was alone, with no free carriers, the shifts would be roughly 0.2 eV higher for each positive charge and lower for each negative one, which can be 100% of them, and that isn't added. The few drawn atoms leave the zero of the shifts with a hole unsure by about 0.04 eV, or 8% of a shift of 0.5 eV. In five defects' cells, a cutoff of 600 eV or four k-points moved r²SCAN's shifts by at most 0.01 eV, or 2% of their mean size. Between gases, such shifts were within about 5% of those of PySCF with all electrons, though each metal had only two or three gases. No larger cell was tried, and no second code has repeated a film.", "lab_check": "Against hydroxyls' measured O 1s shifts in eight crystalline hydroxides and oxyhydroxides, r²SCAN's were 14% (0.16 eV) off on average, mostly too small, which passes our bar of 25%. LAK's and HSE06's were 12% off. In amorphous InGaZnO₄, ZnGa₂O₄ and ZnAl₂O₄, seven separations of O 1s from a metal's line, less the same in that metal's own oxide, were 92% (0.23 eV) off in r²SCAN, which misses that bar, though the sources themselves scatter by 0.1 to 0.3 eV. The shifts of metal–metal bonds in GaSe and InSe had the right sign and were 33% too small, but are too few for a test. No shift at a vacancy or a hydride was checked.", "series": "XPS shifts: added H atoms in amorphous In–Ga–Zn oxide (In:Ga:Zn = 1:2:1)", "cell": {"name": "cell 5, site 157", "atoms_with_no_defect": "In18 Ga36 Zn18 O99", "side_Å": 13.03, "film's_density_g/cm³": 5.66}, "charge": "+1", "hydrogen_is": "a hydroxyl", "atoms_within_4_Å_of_the_defect_or_described_below,_by_their_numbers_in_this_cell,_xyz_in_Å": "H 171: 0.00 0.00 0.00; O 157: -0.59 -0.55 0.56; O 167: 0.58 0.56 -1.60; Zn 68: -2.06 0.89 0.71; Ga 33: -1.06 -0.27 -2.11; O 154: 2.11 0.25 1.37; In 2: 0.51 -0.55 2.47; In 7: 2.53 -0.28 -0.58; O 132: -2.30 0.81 -1.20; In 13: -0.05 -2.73 -0.04; O 149: 1.98 -2.25 -0.29; O 103: -0.72 -2.09 -2.07; O 145: -1.49 2.65 1.25; Ga 24: 0.44 2.14 -2.58; O 74: 0.09 1.45 3.08; O 147: 0.59 -2.66 2.09; Zn 58: 0.37 2.97 1.91; O 166: -3.35 -0.08 1.70; O 118: 3.23 1.59 -1.50", "atoms": [{"line": "O 1s of atom 157", "is": "a hydroxyl's O", "neighbours_(and_how_many_O_each_metal_has)": "Zn at 2.06 Å (4 O), In at 2.20 Å (6 O), In at 2.32 Å (6 O); H at 0.983 Å", "from_the_defect_Å": 0.98, "in_the_perfect_film": "Zn at 1.99 Å (4 O), In at 2.16 Å (6 O), Ga at 2.18 Å (5 O), In at 2.23 Å (6 O)", "moved_from_there_Å": 0.27, "initial-state_shift_in_r²SCAN_eV": 1.02, "of_which_the_change_from_the_perfect_film_eV": 1.4, "shift_with_the_hole_eV": {"r²SCAN": 1.43, "LAK": 1.59, "HSE06": 1.46}}, {"line": "In 3d of atom 13", "is": "the most changed metal within 4 Å", "neighbours": "O at 2.10, 2.12, 2.14, 2.22, 2.24 and 2.32 Å; nearest metal In at 3.07 Å", "from_the_defect_Å": 2.73, "in_the_perfect_film": "O at 2.12, 2.12, 2.16, 2.16, 2.23 and 2.23 Å; nearest metal In at 3.03 Å", "moved_from_there_Å": 0.03, "initial-state_shift_in_r²SCAN_eV": 0.15, "of_which_the_change_from_the_perfect_film_eV": 0.46, "shift_with_the_hole_eV": {"r²SCAN": 0.13, "LAK": 0.14, "HSE06": 0.16}}], "other_atoms_within_4_Å": {"columns": "the atom (and its neighbours), its distance from the defect in Å, its initial-state shift in r²SCAN, and the change in that from the perfect film, in eV", "rows": ["O 167 (InGa2) 1.79 0.55 0.47", "Zn 68 (4 O) 2.35 0.12 0.28", "Ga 33 (4 O, was 5 O) 2.38 0.12 0.30", "O 154 (In2Zn) 2.53 -0.52 0.13", "In 2 (6 O) 2.58 -0.28 0.00", "In 7 (5 O) 2.61 0.42 0.28", "O 132 (Ga2Zn) 2.72 0.28 0.41", "O 149 (In3) 3.01 -0.28 0.30", "O 103 (InGa2Zn) 3.03 0.90 0.29", "O 145 (InZn3) 3.29 0.48 0.12", "Ga 24 (4 O) 3.38 0.61 0.17", "O 74 (InGaZn) 3.40 -0.29 -0.02", "O 147 (In4) 3.43 0.23 0.22", "Zn 58 (4 O) 3.55 0.42 -0.01", "O 166 (Ga2Zn) 3.76 -0.03 0.04", "O 118 (In2Ga2) 3.90 0.99 0.19"]}, "initial-state_shifts_in_r²SCAN_of_the_cell's_98_O_other_than_a_hydroxyl's": {"mean_change_from_the_perfect_film_of_the_10_within_4_Å_eV": 0.21, "greatest_eV": {"here": 1.06, "at_the_same_sites_in_the_perfect_film": 1.03}, "number_over_+0.8_eV": {"here": 6, "at_the_same_sites_in_the_perfect_film": 4}}, "rough_addition_to_the_shifts_beside_the_defect_if_it_were_alone,_with_no_background_or_free_carriers,_as_a_point_charge_in_the_film's_calculated_static_permittivity_eV": 0.21, "mean_seconds_for_one_hole_on_16_vCPUs,_with_the_last_two_starting_from_r²SCAN's_orbitals": {"the start in PBEsol": 210, "r²SCAN": 370, "LAK": 441, "HSE06": 2450}, "run_times": ["r²SCAN ground state, with core levels and field gradients, in VASP, 2 runs (171 to 172 atoms): 551 to 1,320 s each on 16 vCPUs (AMD EPYC).", "single points with a core hole in r²SCAN, then LAK, then HSE06, in VASP, 2 runs (172 atoms): 2,448 to 4,495 s each on 16 vCPUs (AMD EPYC, Intel Xeon).", "LAK ground state, with core levels and field gradients, in VASP (172 atoms): 1,317 s on 16 vCPUs (AMD EPYC).", "HSE06 ground state, with core levels and field gradients, in VASP (172 atoms): 3,971 s on 16 vCPUs (AMD EPYC)."]}